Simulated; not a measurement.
{"formula": "Ti3V", "space_group": "Fm-3m", "property": "magnetic ordering temperature, exchange couplings and magnons", "method": {"name": "r²SCAN linear response, with a classical Monte Carlo", "program": "The DFT code and UppASD 6.0.2"}, "notes": ["These values belong to the calculated collinear order, which may well not be the real one, and another order would have others.", "The spins are turned slightly, with all the electrons free to relax, and the energy is mapped on E = −Σ J e·e over pairs of unit vectors, so a positive J favours parallel spins.", "In a ferrimagnet the Curie–Weiss temperature describes only the susceptibility far above the transition, and says little about the transition itself.", "The Curie–Weiss temperature is much rougher than an ordering temperature, and can have the wrong sign where couplings compete.", "A coupling's neighbours are the number of such pairs that an atom of its first site has, on average.", "An element's sites are numbered as they come in the structure.", "The remaining notes are on the crystal's structure and ground state.", "r²SCAN can give a metal moments that are too large, or that the real one lacks, and can choose the wrong order."], "structure": {"cell": {"a": 6.462}, "sites": [["Ti", "4a", 0, 0, 0], ["Ti", "8c", 0.25, 0.25, 0.25], ["V", "4b", 0.5, 0.5, 0.5]], "relaxed_in": "r²SCAN", "starting_structure": "a calculated one from the Open Quantum Materials Database"}, "values": {"curie_temperature_K": 1120, "mean_field_temperature_K": 1500, "curie_weiss_temperature_K": -311, "model_keeps_the_order": true, "magnon_bandwidth_meV": 317, "mean_spins_with_what_they_induce_μB": {"Ti1": 2.74, "V": 2.98}, "chief_couplings": [{"pair": "Ti1–V", "distance_Å": 3.23, "neighbours": 6, "spins": "opposed", "J_meV": -53.2}, {"pair": "Ti1–V", "distance_Å": 5.6, "neighbours": 8, "spins": "opposed", "J_meV": 9.1}, {"pair": "Ti1–V", "distance_Å": 7.22, "neighbours": 24, "spins": "opposed", "J_meV": 0.5}, {"pair": "Ti1–Ti1", "distance_Å": 4.57, "neighbours": 12, "spins": "parallel", "J_meV": 7.7}, {"pair": "V–V", "distance_Å": 4.57, "neighbours": 12, "spins": "parallel", "J_meV": 13.1}, {"pair": "V–V", "distance_Å": 7.91, "neighbours": 24, "spins": "parallel", "J_meV": 1.2}]}, "ground_state": {"method": "r²SCAN", "program": "dft", "energy_above_hull_meV_per_atom": 0, "magnetic_order": "ferrimagnetic"}, "notes_on_the_results": {"notes": ["In this calculation it is a metal. The moment on Ti2 (0.35 μB) counts as induced, and not as a spin. Induced moments are by Hirshfeld's partitioning.", "All of one atom's couplings add up to: Ti1 +335, V +429 meV. In such a sum each counts as positive where it favours this order. The model fades them out between 12 and 24 Å, and each sum is of the faded ones, though the chief couplings are given whole. In the model, parallel spins lie 234 meV per spin above this order, with the structure held.", "In the model this order is stable against every small turn, so no spiral, canting or other order lies lower.", "The magnons are from linear spin-wave theory without anisotropy, and the long waves' energy doesn't go as the square of their wavevector, so no stiffness is given for them. The higher magnons would be broadened by the electrons' spin flips.", "The response is on a k-mesh of 768 points, with a smearing of 0.1 eV.", "A metal's distant couplings converge slowly. In our test on 142 metals of up to 16 atoms, by the force theorem, a k-mesh 1.5 times as fine, with the couplings faded out by 36 Å, changed the mean-field temperature by a median 1%. It changed those stiffnesses and magnon speeds that we would give as values by a median 3%, and one in ten by over 14%, and it reversed the order's stability against small turns in 9 of the metals.", "The remaining notes are on the crystal's structure and ground state.", "The crystal's relaxation began in space group Pmmn with 8 atoms in the primitive cell, and ended within 0.03 Å of the higher symmetry of space group Fm-3m."]}, "run_times": {"this_property": ["r²SCAN single point (8 atoms, 120 k-points, spin-polarised, light settings): 9 s on 4 vCPUs (AMD EPYC).", "r²SCAN single point with exchange couplings (8 atoms, 768 k-points, spin-polarised): 19 min on 8 vCPUs (Intel Xeon).", "UppASD, classical Heisenberg Monte Carlo temperature scan with the model's ground state and spin waves (4 spins and 3,484 couplings per cell, supercells of some thousands of spins): 5.3 min on 4 vCPUs (Intel Xeon).", "Together these used 2.9 vCPU-hours."]}}